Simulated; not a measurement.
{"formula": "NiAu2AlO6", "space_group": "C2/c", "property": "orbital make-up of the electronic states", "method": {"name": "r²SCAN+U (U = 2.4 eV on Ni), with Löwdin's projections of the states", "program": "our DFT code", "known_error": "In our tests on eleven compounds of Cr to Ni, VASP's U, which acts on other orbitals than our DFT code's, gave the d states 1 to 9 points more of the valence edge, in one made the lowest empty state another band's, and moved the d states' centre up by up to 0.4 eV and the anion's p down by up to 0.6 in the five where those were compared, while another choice of orbitals often changes a share by 10 to 60% of itself."}, "notes": ["Our DFT code projects the states on free atoms' orbitals, made orthogonal by Löwdin's method, and our own script averages over energy, so counts and shares are approximate.", "A shell's centre is the mean energy of the middle 80% of its filled states, over all its element's atoms, and its marks are the means around their 10% and 90% points. Its count includes its share of the bonds, so a formally empty shell has one too.", "What a shell has below the lowest energy that is counted, as in the 2s bands of N, O and F, is left out, so its count can be short.", "Energies are from the valence-band top, and states are counted down to −12 eV. A shell may have gaps between its marks, so its centre is a mean and needn't be a level. Weight in a distant band can pull a mark far out, and the centre too.", "The U lowers the filled states of the shell that it acts on and raises the empty ones, so these figures depend on its size.", "The shares of the highest filled and the lowest empty state are means over any states that are degenerate with them. Those within 0.3 eV can differ, since a flatter band nearby can outweigh that state.", "The rest of the states lies in shells that aren't named, such as most elements' outer s, or in no orbital, as between the atoms. Most metals' empty p shells aren't projected on, so their neighbours' counts and shares take in part of that weight.", "These states are calculated without spin–orbit coupling, which would split Au 5d.", "The remaining notes are on the crystal's structure and ground state.", "In our tests on oxides, the gap in r²SCAN with a U missed measured ones by 0.5 eV on average, and was about as often too wide as too narrow.", "r²SCAN+U can choose the wrong magnetic order, or give one to a crystal that really has none."], "caution": "The crystal's structure or ground state is in some doubt; see the notes after the results.", "structure": {"cell": {"a": 11.033, "b": 7.259, "c": 5.607, "beta": 101.28}, "sites": [["Ni", "4e", 0, 0.1122, 0.25], ["Au", "8f", 0.24, 0.362, 0.2387], ["Al", "4e", 0, 0.714, 0.25], ["O", "8f", 0.0697, 0.2929, 0.087], ["O", "8f", 0.0854, 0.0803, 0.6295], ["O", "8f", 0.1649, 0.3844, 0.7149]], "relaxed_in": "r²SCAN+U (U = 2.4 eV on Ni)", "starting_structure": "a calculated one from the Alexandria database"}, "values": {"filled_shells": {"Ni 3d": {"electrons_per_atom": 8.1, "centre_eV": -3.5, "lower_mark_eV": -6.0, "upper_mark_eV": -1.5}, "Au 5d": {"electrons_per_atom": 8.8, "centre_eV": -3.9, "lower_mark_eV": -6.9, "upper_mark_eV": -1.2}, "Al 3p": {"electrons_per_atom": 0.6, "centre_eV": -4.41, "lower_mark_eV": -7.2, "upper_mark_eV": -1.3}, "O 2p": {"electrons_per_atom": 5.0, "centre_eV": -3.51, "lower_mark_eV": -6.9, "upper_mark_eV": -0.7}}, "shares_within_0.3_eV_of_the_valence_band_top_percent": {"O 2p": 73, "Au 5d": 22, "Ni 3d": 4, "the rest": 2}, "shares_within_0.3_eV_of_the_conduction_band_bottom_percent": {"O 2p": 48, "Ni 3d": 34, "Au 5d": 9, "Al 3p": 1, "the rest": 7}, "shares_of_the_highest_filled_state_percent": {"O 2p": 76, "Au 5d": 21, "Ni 3d": 2, "the rest": 2}, "shares_of_the_lowest_empty_state_percent": {"O 2p": 43, "Ni 3d": 31, "Au 5d": 15, "Al 3p": 2, "the rest": 10}}, "ground_state": {"method": "r²SCAN+U", "program": "our DFT code", "energy_above_hull_meV_per_atom": 133, "magnetic_order": "antiferromagnetic"}, "notes_on_the_results": {"notes": ["The remaining notes are on the crystal's structure and ground state.", "The electrons with a U may settle in several states, and this is the lowest that a search found in this cell."]}, "run_times": {"this_property": ["Our DFT code, r²SCAN+U single point with density of states (40 atoms, 60 k-points, 400-point k-mesh for the density of states, spin-polarised): 15 min on 16 vCPUs (AMD EPYC)."]}}